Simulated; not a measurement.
{"formula": "SrPtAuSn2", "space_group": "P4/nmm", "property": "surface energy and work function", "of": {"face": "(0 0 1)", "termination": "half a plane of Au, with Sn at 1.47 Å beneath it as cut"}, "method": {"name": "r²SCAN on a slab", "program": "dft", "known_error": "In our r²SCAN tests, work functions were 0.2 eV too low on average and up to 0.7 (37 faces of 16 crystals), and five elements' mean surface energies within 21% of measurement; compounds' are untested."}, "notes": ["The surface stress is rough: in our test on one face of a metal, it went from 0.8 to 1.9 N/m with the mesh and the thickness.", "The cut leaves half of one plane on each side, and a face that ends in a whole plane can have very different values.", "The cut breaks 17.9 Au–Sn (2.78 Å), 17.9 Sr–Au (3.55 Å) and 9.0 Au–Au (3.34 Å) bonds per nm², for the two new faces together.", "The slab is bare and stoichiometric. A learned potential (PET-OMat) chose its cut and starting positions, from which r²SCAN relaxed it. A reconstruction may have been missed, and no other thickness was tried.", "The values leave out spin–orbit coupling."], "values": {"surface_energy_J_per_m2": 0.86, "work_function_eV": 4.47, "tensile_surface_stress_averaged_over_directions_N_per_m": 0.1, "outer_atoms_move_out_from_slab_middle_A": {"Au": -0.58}}, "structure": {"origin_choice": 2, "cell": {"a": 4.723, "c": 10.766}, "sites": [["Sr", "2c", 0.25, 0.25, 0.2459], ["Pt", "2c", 0.25, 0.25, 0.6194], ["Au", "2a", 0.75, 0.25, 0], ["Sn", "2b", 0.75, 0.25, 0.5], ["Sn", "2c", 0.25, 0.25, 0.8633]], "relaxed_in": "r²SCAN", "starting_structure": "a guess, made by putting other elements into another crystal's structure, and relaxing or resizing it with learned potentials", "slab": {"atoms": 20, "thickness_A": 10.8, "surface_cell": {"a": 6.68, "b": 6.68, "gamma": 90.0}}}, "ground_state": {"method": "r²SCAN", "program": "dft", "energy_above_hull_meV_per_atom": 0, "magnetic_order": "none"}, "notes_on_the_results": {"notes": ["Another cut of this face gives 1.06 J/m², as the mean of its two sides."]}, "run_times": {"this_property": ["The learned potential PET-OMat, first guess at the structure, which DFT may not use (10 atoms): 10 s on 4 vCPUs (AMD EPYC).", "The learned potential PET-OMat, screening and relaxations of candidate slabs, 4 runs (at most 112 atoms): from 28 s (1 face) to 4.9 min (13 faces) on 16 vCPUs, summing to 7.5 min.", "r²SCAN relaxation in a fixed cell, 6 runs (cell with vacuum): from 14 s (10 atoms, 64 k-points, 5 steps) to 2.5 min (30 atoms, 32 k-points, 9 steps) on 16 vCPUs, summing to 8.4 min.", "r²SCAN single point, 10 runs: from 23 s (10 atoms, 1,008 k-points) to 4.0 min (60 atoms, 30 k-points, cell with vacuum) on 16 vCPUs, summing to 11 min.", "r²SCAN single point (10 atoms, 144 k-points, cell with vacuum): 82 s on 4 vCPUs (Intel Xeon).", "Together these used 7.3 vCPU-hours.", "These runs were for 6 cuts of its faces together."]}}